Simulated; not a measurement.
{"formula": "CuAl3P2Se2", "space_group": "P-4m2", "property": "point defect", "of": {"defect": "Se on P's site"}, "method": {"name": "HSE06 supercell at one k-point, with the atoms held where r²SCAN left them after a search in PBEsol, and corrected for its size", "program": "VASP 6.6.1, with our DFT code for the band gap and the permittivities, and pydefect 0.10.1 for the correction"}, "notes": ["Charges from +1 to −1 were calculated, in a supercell of 64 atoms whose images lie 11.0 Å apart. There, at one mean-value k-point, away from Γ, VASP relaxed twelve defect structures with PBEsol, and then, with r²SCAN, the best at each charge that the defect held. A relaxation stops, often at its first step in the second functional, once it is predicted to gain under 4 meV more in the first or 8 meV in the second, and that gain is counted. One that runs out of steps may have up to 50 meV left. The size correction (after Kumagai and Oba) uses a static permittivity of 9.1 to 9.2 by axis.", "Only the nearest neighbours are listed, so longer bonds may be left out.", "A shallow level's depth isn't the hybrid's own, since the model takes its mass and permittivity from the study in r²SCAN.", "The remaining notes are on the crystal's structure and ground state.", "r²SCAN puts Cu's and Ag's filled d levels too high, so such a compound's gap is typically 0.6 to 1.1 eV too narrow, and can close."], "caution": "Some of these results are doubtful; see the notes after them.", "structure": {"cell": {"a": 3.891, "c": 11.126}, "sites": [["Cu", "1a", 0, 0, 0], ["Al", "1d", 0, 0, 0.5], ["Al", "2f", 0.5, 0.5, 0.2558], ["P", "2g", 0, 0.5, 0.3773], ["Se", "2g", 0, 0.5, 0.8731]], "relaxed_in": "r²SCAN", "starting_structure": "a calculated one, made by putting other elements into a structure from the Materials Project or the Crystallography Open Database and relaxing it with the learned potential PET-OMat"}, "values": {"host_band_gap_eV": 1.91, "stable_charges": [1, 0], "transition_levels": [{"charges": "+1/0", "above_valence_band_eV": 1.83, "below_conduction_band_eV": 0.08, "kind": "shallow donor"}]}, "ground_state": {"method": "r²SCAN", "program": "our DFT code", "energy_above_hull_meV_per_atom": 6, "magnetic_order": "none"}, "notes_on_the_results": {"notes": ["VASP then ran HSE06 on three of the defect's structures and on the perfect cell, with the atoms held. Those are the states that were stable in r²SCAN or might become so, and the hybrid hasn't tested any other charge. The valence-band top is the perfect cell's highest level, moved by r²SCAN's step from its k-point to the true top, and the gap of 1.9 eV is HSE06's by our DFT code.", "As the Fermi level rises through the gap, the defect's charge goes from +1 to 0. (+1/0) is shallow: no deeper state of its electron was found, and a hydrogen-like model with a calculated band mass of 0.49 free-electron masses binds it by roughly 0.078 eV. No negative state was found to be stable in the gap (though −1 misses by only 0.04 eV).", "Counting from the valence-band top, the study from r²SCAN's energies, in the same gap, has (+1/0) shallow, about 0.078 eV from the conduction-band bottom by a hydrogen-like model.", "At a charge of +1, it has 4 Al at 2.52 Å, where P had 4 Al at 2.37 Å.", "In HSE06 some of the charge is in a band at a charge of 0, so that state is left out.", "These further numbers aren't settled. A state at a charge of 0 isn't counted, since some of the charge is in a band. If it is counted, then by HSE06's own states, at +1, 0 and −1, (+1/0) lies 0.10 eV below the conduction-band bottom. The energy of so spread an electron depends on the cell. At its one k-point, the perfect crystal's lowest empty level lies 0.35 eV above the conduction-band bottom, and the electron gains up to 0.10 eV by exchange with itself."], "on_the_method": {"known_error": "This sort of defect wasn't checked systematically, but donors' levels deeper than 0.1 eV were 0.3 eV from measured ones on average, and anion vacancies' 0.5 eV."}}, "run_times": {"this_property": ["Our DFT code, r²SCAN single point (8 atoms, 50 k-points): 7 s on 4 vCPUs (AMD EPYC).", "Our DFT code, HSE06 single point with band energies (8 atoms, 147 k-points, bands at 3 k-points): 71 s on 16 vCPUs (AMD EPYC).", "Our DFT code, r²SCAN single point with band energies (8 atoms, 128 k-points, bands at 4 k-points): 8 s on 4 vCPUs (AMD EPYC).", "Our DFT code, r²SCAN DFPT Γ-point phonons, permittivity and Born charges with their ground state (8 atoms, 128 k-points, further k-points of its own for the field's response): 35 s on 16 vCPUs (AMD EPYC).", "pydefect, finite-size charge corrections, 13 runs: 2 to 3 s each on 4 vCPUs (AMD EPYC), summing to 28 s.", "Its runs, timed or not, include those on the perfect crystal, and the semilocal search for the defect's structures."]}}